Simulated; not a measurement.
{"formula": "Sr3Cu2Sc2O5S2", "space_group": "I4/mmm", "property": "each d shell's own U and V, and the gap and moments with them", "method": {"name": "linear response for U and V, starting from the crystal as relaxed in r²SCAN", "program": "dft", "settings": {"element": "Sc"}, "run_in": "PBEsol+U+V", "as_run": ["The DFT code calculated U and V by linear response in PBEsol, without spin and with no atom moved, and repeated that until they were self-consistent."], "by_quantity": ["band gap: PBEsol with its own U and V"], "in_general": "U, the repulsion within a d shell, and V, that with the ligands' p shells, come from their occupations' response to shifted levels, self-consistently in PBEsol, on the ground state's structure and magnetic order. A U belongs to its functional and orbitals, here the 2+ ions'. Gaps missed measured ones by 0.7 eV on average. A 3d oxide's valence top can be falsely O p, as in LiCoO₂. The DFT code calculates the states, their responses and each U and V. Our own scripts take means, gaps and orbitals' shares from its outputs, and the middle of any V that it gives only as a range.", "caveats": ["U and V are calculated, but the orbitals on which they act were chosen here partly for giving gaps nearer to some measured ones, perhaps including this crystal's."]}, "notes": ["The DFT code calculated U and V by linear response in PBEsol, without spin and with no atom moved, and repeated that until they were self-consistent.", "The d shell is full on Cu, which gets no U, since a full shell barely responds."], "values": {"mean_U_by_linear_response_in_eV": 4.56, "mean_V_to_the_ligands_by_linear_response_in_eV": 1.16, "band_gap_by_PBEsol+U+V_in_eV": 1.66, "largest_moment_of_an_atom_by_PBEsol+U+V_in_μB": 0, "d_share_of_the_valence-band_top_by_PBEsol+U+V_in_%": 52}, "structure": {"cell": {"a": 4.068, "c": 25.936}, "sites": [["Sr", "2a", 0, 0, 0], ["Sr", "4e", 0, 0, 0.1445], ["Cu", "4d", 0, 0.5, 0.25], ["Sc", "4e", 0, 0, 0.4237], ["O", "2b", 0, 0, 0.5], ["O", "8g", 0, 0.5, 0.0864], ["S", "4e", 0, 0, 0.3009]], "relaxed_in": "r²SCAN", "starting_structure": "a measured one from the Crystallography Open Database"}, "notes_on_the_results": {"notes": ["U: Sc 4.56 eV. V: Sc–O 1.42 eV at 1.98 Å and 1.32 eV at 2.05 Å; Sc–S 0.26 eV at 3.19 Å.", "Raising the d levels of one Sc atom drives electrons out of its shell at 0.203 per eV with the potential held, and at 0.113 once the other electrons have responded. U is roughly the difference of those two rates' reciprocals.", "Occupations of the natural d orbitals, out of 1: Sc, 1.30 electrons, 0.20, 0.16, 0.10 × 3 of each spin.", "Band gap: U and V give 1.66 eV, the same U alone gives 1.66 eV, and plain PBEsol gives 1.67 eV.", "Within 0.3 eV of the k-mesh's band edges, the valence band is 52% Cu d and 44% S p, and the conduction band 9% S p and 88% other orbitals. Here d is counted on the 2+ ions' orbitals, and the other orbitals are all the rest, such as s bands and the other cations' empty shells."]}, "run_times": {"this_calculation": ["PBEsol+U+V self-consistent Hubbard parameters by DFPT with ground states and bands (14 atoms, 9 k-points, 9-point q-mesh): 3.0 min on 16 vCPUs (Intel Xeon)."]}}